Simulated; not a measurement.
{"formula": "Y2Pd3GaAl4", "space_group": "P-4m2", "property": "electric field gradients and quadrupole couplings", "method": {"name": "r²SCAN", "program": "our DFT code", "known_error": "In our tests on 74 crystals, 83 quadrupole couplings of various elements lay typically 10% from the measured ones, and within 25% four times in five, though small ones can be far off."}, "notes": ["The gradients are for atoms at rest. Vzz is the tensor's principal value of largest size. A coupling is the size of eQVzz/h, for the isotope's tabulated quadrupole moment Q (Stone, IAEA, INDC(NDS)-0833, 2021). A site's number counts its element's sites in the structure's order."], "caution": "Some of these results are doubtful; see the notes after them.", "values": {"sites": {"Y": {"Vzz_1e21_V_per_m2": 4.46, "asymmetry": 0.37}, "Pd1": {"Vzz_1e21_V_per_m2": -4.04, "asymmetry": 0.0, "isotope": "105Pd", "quadrupole_coupling_size_MHz": 64.4, "highest_NQR_line_MHz": 19.3}, "Pd2": {"Vzz_1e21_V_per_m2": 1.37, "asymmetry": 0.94, "isotope": "105Pd", "quadrupole_coupling_size_MHz": 21.9, "highest_NQR_line_MHz": 5.86}, "Ga": {"Vzz_1e21_V_per_m2": -4.52, "asymmetry": 0.0, "isotope": "69Ga", "quadrupole_coupling_size_MHz": 18.7, "highest_NQR_line_MHz": 9.34}, "Al1": {"Vzz_1e21_V_per_m2": -0.28, "asymmetry": 0.0, "Vzz_axis": "along c", "isotope": "27Al", "quadrupole_coupling_size_MHz": 0.989, "highest_NQR_line_MHz": 0.297}, "Al2": {"Vzz_1e21_V_per_m2": -0.23, "asymmetry": 0.0, "Vzz_axis": "along c", "isotope": "27Al", "quadrupole_coupling_size_MHz": 0.821, "highest_NQR_line_MHz": 0.246}, "Al3": {"Vzz_1e21_V_per_m2": 0.79, "asymmetry": 0.39, "Vzz_axis": "at right angles to c", "isotope": "27Al", "quadrupole_coupling_size_MHz": 2.78, "highest_NQR_line_MHz": 0.812}}}, "structure": {"cell": {"a": 4.189, "c": 10.545}, "sites": [["Y", "2g", 0, 0.5, 0.251], ["Pd", "1a", 0, 0, 0], ["Pd", "2g", 0, 0.5, 0.6313], ["Ga", "1b", 0.5, 0.5, 0], ["Al", "1c", 0.5, 0.5, 0.5], ["Al", "1d", 0, 0, 0.5], ["Al", "2g", 0, 0.5, 0.8619]], "relaxed_in": "r²SCAN", "starting_structure": "a calculated one from the Alexandria database"}, "ground_state": {"method": "r²SCAN", "program": "our DFT code", "energy_above_hull_meV_per_atom": 72, "magnetic_order": "none"}, "notes_on_the_results": {"notes": ["At Al1, a coarser mesh of k-points changes the gradient by 8%.", "At Al2, a coarser mesh of k-points changes the gradient by 8%.", "By Löwdin's projections, Al1's p orbital along the axis of Vzz holds 0.84 electrons, and the two across it 0.74 each on average; Al2's p orbital along the axis of Vzz holds 0.83 electrons, and the two across it 0.74 each on average; Al3's p orbital along the axis of Vzz holds 0.74 electrons, and the two across it 0.79 each on average. These counts move charge from anions to cations, so they compare only between sites with like neighbours, and to about 0.03 electron. In our tests an imbalance of under 0.2 electron followed the gradient poorly.", "The gradient at Pd1 and Pd2 is what is left of large parts that cancel. In our repeats of gradients over 0.3 × 10²¹ V/m² that passed our other checks, our DFT code's and VASP's sizes differed by over a quarter at 3 of 36 sites of Pd and 12 of 55 of Pt.", "At Y, Pd1, Pd2 and Ga, a coarser mesh of k-points may change the gradient by up to a quarter, or by 0.04 × 10²¹ V/m² where it is small.", "Where the asymmetry is near 1, Vzz's sign and axis say little."]}, "run_times": {"this_property": ["Our DFT code, r²SCAN single point with electric field gradients (10 atoms, 2,250 k-points): 19 s on 16 vCPUs (AMD EPYC).", "Our DFT code, r²SCAN single point with electric field gradients (10 atoms, 968 k-points): 42 s on 4 vCPUs (AMD EPYC).", "Our DFT code, r²SCAN single point (10 atoms, 486 k-points): 35 s on 4 vCPUs (AMD EPYC).", "Together these used 10 vCPU-minutes."]}}